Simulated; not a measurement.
{"formula": "Zn4InAs3", "space_group": "R-3m", "property": "plasma frequency and Fermi velocity", "method": {"name": "r²SCAN", "program": "Our DFT code and BoltzTraP2 26.3.1", "known_error": "In our tests on 28 metals, its plasma frequencies missed the measured ones by 13% in the median and were mostly too high, most of all in the magnets Fe and FeSn, at 1.7 and 2.6 times the measured."}, "notes": ["BoltzTraP2 interpolated the bands from 140 irreducible k-points. The sums over the Fermi surface are at 300 K, without spin–orbit coupling. The plasma frequency is Drude's, unscreened. All electrons are taken to have one mean free path λ, which isn't calculated. Correlations that make electrons heavier are left out."], "structure": {"cell": {"a": 4.139, "c": 34.349}, "sites": [["Zn", "6c", 0, 0, 0.1976], ["Zn", "6c", 0, 0, 0.4141], ["In", "3a", 0, 0, 0], ["As", "3b", 0, 0, 0.5], ["As", "6c", 0, 0, 0.2694]], "relaxed_in": "r²SCAN", "starting_structure": "a calculated one from the Open Quantum Materials Database"}, "values": {"plasma_frequency_eV": 2.38, "rms_fermi_velocity_1e5_m_per_s": 6.46, "resistivity_times_mean_free_path_1e-16_ohm_m2": 58.0, "lowest_plasma_frequency_eV": 2.03, "highest_plasma_frequency_eV": 2.95, "resistivity_times_mean_free_path_along_best_axis_1e-16_ohm_m2": 40.2, "resistivity_times_mean_free_path_along_worst_axis_1e-16_ohm_m2": 74.4}, "ground_state": {"method": "r²SCAN", "program": "our DFT code", "energy_above_hull_meV_per_atom": 93, "magnetic_order": "none"}, "repeats": [{"of": "a sum over the Fermi surface", "report": ["Fermi surface at 300 K, on the structure that our DFT code relaxed, by BoltzTraP2 on VASP's bands in r²SCAN without spin–orbit coupling.", "The plasma frequency is 2.06 eV in the ab plane and 2.98 along c, with a root mean square of 2.41. The root-mean-square velocity is 6.56 × 10⁵ m/s. On its own k-mesh and at 300 K, this sum has 0.11 states per eV and atom at the Fermi level.", "With one mean free path for all electrons, the resistivity times that path is 73.4 × 10⁻¹⁶ Ω m² in the ab plane and 40.0 along c, with a harmonic mean of 57.4.", "Each run chooses its own uniform k-mesh, which here has 4,624 points, so part of any difference from another run may be the mesh's."], "run_times": {"this_calculation": ["BoltzTraP2, band interpolation and Boltzmann transport, 3 runs (8 atoms, 4 bands): from 4 s (140 irreducible k-points) to 7 s (438 irreducible k-points) on 4 vCPUs, summing to 16 s."]}}], "notes_on_the_results": {"notes": ["The plasma frequency is 2.03 eV in the ab plane and 2.95 along c, with a root mean square of 2.38. On their own k-mesh, these sums have 0.11 states per eV and atom at the Fermi level.", "The resistivity times λ is 74.4 × 10⁻¹⁶ Ω m² in the ab plane and 40.2 along c, with a harmonic mean of 58.0."]}, "run_times": {"this_property": ["Our DFT code, r²SCAN single point with band energies (8 atoms, 338 k-points, bands at 66 k-points): 13 s on 4 vCPUs (AMD EPYC).", "Our DFT code, r²SCAN single point with band energies, 2 runs (8 atoms, 338 k-points): 8 s (bands at 140 k-points) and 14 s (bands at 320 k-points) on 16 vCPUs (AMD EPYC).", "BoltzTraP2, band interpolation and Boltzmann transport, 2 runs (8 atoms, 4 bands): 4 s (140 irreducible k-points) and 5 s (66 irreducible k-points) on 4 vCPUs (Intel Xeon).", "Together these used 7.3 vCPU-minutes."]}}